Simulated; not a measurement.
{"formula": "Ba2H3F", "space_group": "Pmc2_1", "property": "spin–orbit splittings at the band edges", "method": {"name": "r²SCAN with spin–orbit coupling", "program": "dft", "known_error": "In our tests on 11 semiconductors with no atom heavier than tellurium, r²SCAN's split-off energies were typically 5% under the measured ones (in Carrier and Wei, arXiv:cond-mat/0403409), while its gaps are usually too narrow, and its spin splittings have had only one test against measurement (Sakano et al., arXiv:1205.3005)."}, "notes": ["The bands, and so the gap, were made self-consistent with spin–orbit coupling, with no atom moved.", "Coordinates of k are in the reciprocal axes of the conventional cell.", "The remaining notes are on the crystal's structure and ground state.", "The gap in r²SCAN is typically 20 to 30% too narrow, by our tests."], "structure": {"cell": {"a": 4.058, "b": 7.889, "c": 6.715}, "sites": [["Ba", "2a", 0, 0.1286, 0], ["Ba", "2b", 0.5, 0.3647, 0.4908], ["H", "2a", 0, 0.1828, 0.3846], ["H", "2a", 0, 0.4256, 0.7796], ["H", "2b", 0.5, 0.318, 0.1013], ["F", "2b", 0.5, 0.0768, 0.7117]], "relaxed_in": "r²SCAN", "starting_structure": "a calculated one from the Alexandria database"}, "values": {"r²SCAN_gap_without_the_coupling_eV": 4.04, "r²SCAN_gap_with_the_coupling_eV": 4.02, "valence_top_at": "near k = (0, 0.33, 0)", "conduction_bottom_at": "near k = (0, 0.5, 0.42)", "valence_spin_splitting_meV": 25, "valence_spin_splitting_coefficient_α_eV_Å": 0.1, "conduction_spin_splitting_meV": 0}, "ground_state": {"method": "r²SCAN", "program": "dft", "energy_above_hull_meV_per_atom": 19, "magnetic_order": "none"}, "notes_on_the_results": {"notes": ["Without the coupling, neither edge is a threefold level that lies clear of the other bands, so no split-off energy is given.", "Spins at the valence edge: the band's two branches lie 25 meV apart. The edge lies 0.133 Å⁻¹ from the zone-boundary point k = (0, 0.5, 0), where time reversal makes them meet, and 11 meV higher than the band there. Near that point they part by 2αk, with a linear coefficient α of 0.10 eV Å across [0 0 1] and next to nothing along it. The spins turn the opposite way to k as k goes round the point, in Dresselhaus's pattern. Their component along any one axis makes up at most 58% of their squared length, with each direction of k weighted by its splitting squared. But the spin–orbit field that splits the branches keeps less to one axis than the spins do, since they follow it more fully along some axes than along others. The field's share, which is the largest α² over the sum of α² along α's three principal axes, is 51%, and counts as the overall share. Rashba's pattern makes up 1% of the spins' squared length, with the same weights.", "Spins at the conduction edge: the band's two branches lie within 1 meV of each other. The edge lies 0.078 Å⁻¹ from the zone-boundary point k = (0, 0.5, 0.5), where time reversal makes them meet, and 27 meV lower than the band there. That is more than the splitting, so the edge has been moved by something else, and no linear coefficient describes it."]}, "run_times": {"this_property": ["r²SCAN+SOC single point with band energies (12 atoms, 54 k-points, with a search for the band edges over many further k-points): 21 s on 16 vCPUs (Intel Xeon)."]}}